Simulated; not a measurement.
{"material": "amorphous Fe₄₅Al₂₀Co₂₀B₁₅", "nominal_atomic_percent": {"Al": 20.0, "B": 15.0, "Co": 20.0, "Fe": 45.0}, "how_its_cells_were_made": "The learned potential PET-OMat-S 1.0 cooled 4 melts of about 100 atoms (starting temperature 2600 to 2900 K) at 73 to 80 K/ps, with its pressure corrected to DFT's, to 45% of their starting temperature, and then to 300 K in a few ps. VASP, in r²SCAN at one k-point, with collinear spin from a ferromagnetic start, then relaxed each glass's atoms and volume at 0 K. So fast a quench leaves more disorder than a real glass has, and the composition may really crystallise or unmix.", "cell": "Number 3 of 4. One cell's values scatter about the glass's.", "atoms_in_the_cell": {"Al": 19, "B": 15, "Co": 20, "Fe": 44}, "structure": {"method": "A learned potential's quench, relaxed in r²SCAN by VASP.", "cubic_cell_side_angstrom": 10.28, "positions_angstrom": {"Al": [[1.8, 3.89, 8.05], [7.25, 4.65, 1.98], [2.42, 6.5, 7.11], [3.24, 5.12, 1.98], [9.87, 3.05, 1.71], [3.82, 7.84, 1.82], [0.49, 10.2, 2.8], [3.67, 3.87, 10.0], [9.64, 5.52, 7.47], [4.45, 9.59, 3.88], [6.9, 6.01, 7.91], [5.85, 3.77, 4.22], [6.67, 9.02, 8.14], [0.73, 6.72, 9.45], [9.47, 7.93, 1.1], [4.51, 1.69, 2.8], [8.92, 1.24, 4.06], [7.64, 9.64, 5.57], [10.22, 9.7, 9.57]], "B": [[4.43, 9.95, 0.55], [10.09, 5.37, 0.9], [5.52, 2.52, 0.03], [8.7, 1.44, 6.78], [8.49, 7.72, 4.18], [1.49, 7.66, 5.33], [5.2, 6.57, 9.31], [6.46, 2.43, 8.83], [5.99, 7.89, 6.26], [9.73, 1.89, 10.11], [3.7, 0.88, 6.97], [0.82, 10.0, 7.47], [6.9, 7.18, 9.97], [1.13, 2.66, 9.82], [2.73, 10.1, 10.14]], "Co": [[2.31, 2.77, 1.8], [4.42, 5.22, 8.11], [8.03, 7.35, 6.26], [6.05, 0.61, 9.89], [8.85, 0.74, 1.28], [8.29, 9.39, 3.04], [2.28, 2.28, 6.3], [2.45, 9.41, 6.36], [7.39, 6.0, 4.07], [7.02, 7.35, 1.89], [0.35, 0.87, 5.82], [3.21, 6.54, 9.97], [1.55, 8.72, 0.86], [8.1, 3.28, 7.86], [5.34, 8.34, 10.15], [2.19, 8.65, 8.71], [3.83, 1.52, 0.33], [4.43, 2.38, 8.23], [7.42, 2.43, 5.48], [6.33, 8.12, 4.27]], "Fe": [[6.1, 9.74, 1.97], [9.85, 3.16, 6.15], [6.51, 1.12, 7.19], [7.09, 2.08, 2.39], [5.9, 3.67, 6.95], [8.19, 1.04, 8.99], [4.25, 9.97, 8.6], [9.12, 6.01, 2.56], [3.12, 3.53, 3.94], [5.34, 6.0, 0.94], [9.77, 3.97, 9.45], [6.33, 0.78, 4.25], [2.27, 8.7, 3.74], [7.75, 2.88, 0.21], [6.13, 4.39, 9.57], [1.48, 4.53, 0.33], [0.27, 7.71, 3.31], [7.83, 4.79, 5.91], [2.51, 6.19, 4.11], [2.26, 1.03, 8.51], [8.28, 5.71, 10.23], [0.36, 7.89, 7.16], [0.79, 2.56, 4.01], [5.09, 6.06, 3.41], [1.38, 6.61, 1.6], [5.06, 9.76, 6.21], [7.69, 9.23, 0.18], [10.05, 9.02, 5.16], [0.09, 1.71, 8.12], [9.88, 6.25, 5.03], [1.31, 4.67, 5.55], [3.67, 4.36, 6.09], [4.5, 7.7, 7.73], [4.59, 1.94, 5.48], [1.21, 1.03, 0.67], [2.53, 0.93, 4.33], [3.89, 7.7, 5.35], [5.14, 3.64, 1.69], [2.96, 10.25, 2.0], [5.59, 5.95, 5.77], [8.7, 7.65, 8.79], [8.86, 3.85, 3.94], [0.9, 4.74, 2.98], [9.06, 9.75, 7.45]]}}, "density": {"method": "The volume that VASP's r²SCAN gave after the learned potential's quench.", "known_error": "Against 31 measured amorphous metals it was 3% high on average, and its root-mean-square error in a change was 9%.", "g_per_cm3": 6.59}}